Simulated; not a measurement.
{"formula": "RbKTeSe4", "space_group": "Cm", "property": "relaxed structure and formation energy", "method": {"name": "r²SCAN+rVV10", "program": "dft"}, "notes": ["A learned potential took the relaxation's first steps, and DFT finished it. No distortion of lower symmetry was looked for, except any that an order of spins or orbitals brings, so the crystal may be unstable against one.", "The values with spin–orbit coupling rest on a further run, with no atom moved. All the others leave it out.", "The hull is built from a list of measured and predicted phases of these elements, in the same method. Most of those were relaxed by a learned potential and then loosely by DFT, which in a few left the potential's cell as it was.", "A label such as Se1 counts that element's sites, in the structure's order.", "The formation energy is relative to bcc Rb, bcc K, trigonal Te and trigonal Se.", "Our list of phases has no other structure of this formula, so none was compared.", "Without spin–orbit coupling, a narrow gap in r²SCAN+rVV10 of a compound of Sb, Te, Hg or Tl can be too wide as well as too narrow."], "structure": {"cell": {"a": 10.777, "b": 8.463, "c": 5.264, "beta": 116.21}, "sites": [["Rb", "2a", 0, 0, 0], ["K", "2a", 0.3556, 0, 0.6678], ["Te", "2a", 0.6777, 0, 0.3327], ["Se", "4b", 0.0914, 0.2607, 0.5951], ["Se", "4b", 0.2646, 0.2578, 0.0737]], "relaxed_in": "r²SCAN+rVV10", "before_relaxation": {"source": "a calculated one from the Open Quantum Materials Database", "space_group": "Cm", "cell": {"a": 10.954, "b": 8.713, "c": 5.389, "beta": 116.27}, "sites": [["Rb", "2a", 0, 0, 0], ["K", "2a", 0.3621, 0, 0.6857], ["Te", "2a", 0.6801, 0, 0.3406], ["Se", "4b", 0.0971, 0.2645, 0.6029], ["Se", "4b", 0.2635, 0.2631, 0.0819]]}}, "values": {"formation_energy_eV_per_atom": -0.74, "energy_above_hull_meV_per_atom": 3, "cohesive_energy_eV_per_atom": 2.89, "band_gap_eV": 1.06, "gap_is_direct": false, "least_direct_gap_eV": 1.24, "density_g_per_cm3": 4.38, "volume_Å3_per_atom": 30.77, "magnetic_order": "none", "formation_energy_with_spin_orbit_eV_per_atom": -0.739, "band_gap_with_spin_orbit_eV": 1.03, "least_direct_gap_with_spin_orbit_eV": 1.21, "dimensions_of_bonding": 3, "is_polar": true, "nearest_neighbours_Å": {"Se–Se": 2.38, "Te–Se": 2.83, "K–Se": 3.4, "Rb–Se": 3.41}, "neighbours": {"Rb": "8 Se at 3.41 to 3.60 Å and 1 Te at 3.69 Å", "K": "8 Se at 3.40 to 3.58 Å and 1 Te at 3.68 Å", "Te": "4 Se (2 at 2.83 and 2 at 2.84 Å), 1 K at 3.68 Å and 1 Rb at 3.69 Å", "Se1": "1 Se at 2.38 Å, 1 Te at 2.83 Å (Se–Se–Te 105°), 2 K at 3.40 and 3.49 Å and 2 Rb at 3.50 and 3.60 Å", "Se2": "1 Se at 2.38 Å, 1 Te at 2.84 Å (Se–Se–Te 103°), 2 Rb at 3.41 and 3.47 Å and 2 K at 3.48 and 3.58 Å"}, "shortest_distances_of_other_pairs_Å": {"Rb–K": 3.89}, "lowest_mixture_of_other_formulas": [{"formula": "K2TeSe4", "space_group": "C2/m", "share_of_atoms": 0.5, "formation_energy_eV_per_atom": -0.738, "structure_is_by_analogy": true}, {"formula": "Rb2TeSe4", "space_group": "C2/m", "share_of_atoms": 0.5, "formation_energy_eV_per_atom": -0.749, "structure_is_from": "the Materials Project"}], "energy_above_that_mixture_meV_per_atom": 3}, "notes_on_the_results": {"notes": ["The relaxed crystal is itself among the listed phases, one from OQMD.", "No moments survive from a start with parallel spins.", "The band gap is indirect, from Γ to a point near k = (1, 0.33, −0.5). The least direct gap lies at a point near k = (0.73, 0.4, −0.35). Here k is in the reciprocal axes of the conventional cell."], "on_the_method": {"known_error": "On compounds with a large volume per atom in our tests, it missed measured formation enthalpies by 0.06 eV per atom and volumes by 1.7% on average. Its competing phases and elements may have used any of our builds. Put on one zero, their energies agreed within 0.13 meV per atom in nine of ten, but about one magnetic run in fifty ended in another state."}}, "run_times": {"relaxation_and_ground_state": ["The learned potential PET-MAD, first guess at the structure, which DFT may not use (7 atoms): 12 s on 4 vCPUs (Intel Xeon).", "r²SCAN+rVV10 single point, 3 runs (7 atoms): from 7 s (30 k-points) to 41 s (180 k-points) on 4 vCPUs, summing to 77 s.", "r²SCAN+rVV10 relaxation (7 atoms, 45 k-points, 8 steps): 38 s on 4 vCPUs (Intel Xeon).", "r²SCAN+rVV10 single point with band energies, 4 runs (7 atoms, 45 k-points): from 21 s (bands at 17 k-points) to 43 s (bands at 79 k-points) on 4 vCPUs (Intel Xeon), summing to 1.9 min.", "r²SCAN+rVV10+SOC single point with band energies (7 atoms, 30 k-points, bands at 13 k-points): 10 s on 16 vCPUs (AMD EPYC).", "Together these used 19 vCPU-minutes."]}}